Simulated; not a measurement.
{"formula": "La6CoPt2Br3", "space_group": "C2/m", "property": "orbital make-up of the electronic states", "method": {"name": "r²SCAN+rVV10, with Löwdin's projections of the states", "program": "our DFT code", "known_error": "In our tests on 61 crystals, our DFT code and VASP agreed within 0.05 eV on a centre and 1 point on a share nine times in ten, but another choice of orbitals often changes a share by 10 to 60% of itself, and typically moves a centre by 0.1 eV, or by 0.3 for an early metal's d and 0.7 for a metal's p."}, "notes": ["Our DFT code projects the states on free atoms' orbitals, made orthogonal by Löwdin's method, and our own script averages over energy, so counts and shares are approximate.", "A shell's centre is the mean energy of the middle 80% of its filled states, over all its element's atoms, and its marks are the means around their 10% and 90% points. Its count includes its share of the bonds, so a formally empty shell has one too.", "Energies are from the Fermi level, and states are counted down to −12 eV, or −17 for La 5d and Br 4p. A shell may have gaps between its marks, so its centre is a mean and needn't be a level. Weight in a distant band can pull a mark far out, and the centre too.", "Densities of states are of both spins, and are converged to about 5%, except beside narrow peaks and in dips. Those at the Fermi level are averaged over about 0.1 eV, so beside a steep edge they take in its tail.", "The rest of the states lies in shells that aren't named, such as most elements' outer s, or in no orbital, as between the atoms. Most metals' empty p shells aren't projected on, so their neighbours' counts and shares take in part of that weight.", "The d shell of La is wide enough to take in part of the neighbours' states, so its weight in the filled states and at the Fermi level can be too high.", "The f shell of La is empty in the free atom, so its count is mixed in from other states, and its weight in the filled states and at the Fermi level depends much on the projection.", "These states are calculated without spin–orbit coupling, which would split Br 4p and Pt 5d."], "caution": "The crystal's structure or ground state is in some doubt; see the notes after the results.", "values": {"filled_shells": {"La 5d": {"electrons_per_atom": 2.1, "centre_eV": -2.31, "lower_mark_eV": -5.5, "upper_mark_eV": -0.3}, "La 4f": {"electrons_per_atom": 0.2, "centre_eV": -2.34, "lower_mark_eV": -4.6, "upper_mark_eV": -0.2}, "Co 3d": {"electrons_per_atom": 7.9, "centre_eV": -1.86, "lower_mark_eV": -2.1, "upper_mark_eV": -1.6}, "Pt 5d": {"electrons_per_atom": 8.8, "centre_eV": -4.01, "lower_mark_eV": -4.4, "upper_mark_eV": -3.8}, "Br 4p": {"electrons_per_atom": 5.4, "centre_eV": -5.84, "lower_mark_eV": -6.3, "upper_mark_eV": -5.0}}, "states_at_the_fermi_level_per_eV_per_atom": 0.68, "mean_states_per_eV_per_atom_in_ranges_from_the_fermi_level": {"−1.5 to 0 eV": 0.43, "−0.3 to 0 eV": 0.54, "0 to 0.3 eV": 0.68, "0 to 1.5 eV": 0.99}, "shares_at_the_fermi_level_percent": {"La 5d": 67, "La 4f": 8, "Br 4p": 2, "Co 3d": 1, "Pt 5d": 1, "the rest": 20}, "states_at_the_fermi_level_per_eV_per_atom_of_its_element": {"La 5d": 0.92, "La 4f": 0.11, "Co 3d": 0.12, "Pt 5d": 0.046, "Br 4p": 0.043}}, "structure": {"cell": {"a": 7.257, "b": 12.587, "c": 8.121, "beta": 107.3}, "sites": [["La", "4i", 0.2513, 0, 0.8024], ["La", "8j", 0.2245, 0.1586, 0.1978], ["Co", "2a", 0, 0, 0], ["Pt", "4g", 0, 0.3332, 0], ["Br", "2d", 0, 0.5, 0.5], ["Br", "4h", 0, 0.1657, 0.5]], "relaxed_in": "r²SCAN+rVV10", "starting_structure": "a calculated one from the Alexandria database"}, "ground_state": {"method": "r²SCAN+rVV10", "program": "our DFT code", "energy_above_hull_meV_per_atom": 1, "magnetic_order": "ferromagnetic", "kind_of_order_is_decided_in_this_method": false}, "notes_on_the_results": {"notes": ["Within 1.5 eV of the Fermi level the density of states, per eV and atom and averaged over about 0.1 eV, is highest (1.49) at the upper end of that range. Within 1.5 eV of the Fermi level it is lowest (0.19) at −1.40 eV.", "The remaining notes are on the crystal's structure and ground state.", "The magnetic order is undecided, since the lowest states are too close to rank with confidence. DFT often gives a metal weak moments that the real one lacks, so this one's may not be real."]}, "run_times": {"this_property": ["Our DFT code, r²SCAN+rVV10 single point with density of states (12 atoms, 180 k-points, 1,089-point k-mesh for the density of states, spin-polarised): 6.2 min on 16 vCPUs (Intel Xeon)."]}}